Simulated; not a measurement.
{"formula": "BaPtTeO6", "space_group": "P312", "property": "surface energy and band edges", "of": {"face": "(1 0 -1 0)", "terminations": ["BaO2, with Pt at 1.55 Å beneath it as cut", "Te, with 2 O at 0.15 Å beneath it as cut"]}, "method": {"name": "r²SCAN on a slab, with HSE06 for the band edges that are marked so", "program": "dft", "known_error": "We haven't tested such a face's values against measurement."}, "notes": ["The surface stress is rough: in our test on one face of a metal, it went from 0.8 to 1.9 N/m with the mesh and the thickness.", "The cut breaks 6.5 Ba–O (2.68 Å) and 6.5 Te–O (1.95 Å) bonds per nm², for the two new faces together.", "The slab's two sides differ, so its energy and stress are their means, and any pair of numbers is in the order of the terminations.", "The slab is bare and stoichiometric. A learned potential (PET-OMat) chose its cut and starting positions, from which r²SCAN relaxed it, with its middle held. A reconstruction may have been missed.", "The remaining notes are on the crystal's structure and ground state.", "In our tests on compounds of Rh, Ir, Pd, Pt or Au with oxygen or a halogen, the gap in r²SCAN was typically 30 to 50% narrower than HSE06's, which may itself be too wide.", "With spin–orbit coupling a gap in r²SCAN is usually too narrow, so it needn't be nearer the real one than the gap without."], "caution": "Some of these results are doubtful; see the notes after them.", "values": {"mean_surface_energy_J_per_m2": 1.44, "ionisation_energy_eV": null, "electron_affinity_eV": null, "mean_tensile_surface_stress_averaged_over_directions_N_per_m": 0.4, "outer_atoms_move_out_from_slab_middle_A": [{"O": -0.24, "Ba": -0.2}, {"Te": 0.02}]}, "structure": {"cell": {"a": 5.255, "c": 5.831}, "sites": [["Ba", "1a", 0, 0, 0], ["Pt", "1d", "1/3", "2/3", 0.5], ["Te", "1f", "2/3", "1/3", 0.5], ["O", "6l", 0.3773, 0.01, 0.6865]], "relaxed_in": "r²SCAN", "starting_structure": "a calculated one, made by putting other elements into a structure from the Materials Project or the Crystallography Open Database and relaxing it with the learned potential PET-OMat", "slab": {"atoms": 45, "thickness_A": 22.8, "surface_cell": {"a": 5.26, "b": 5.83, "gamma": 90.0}}}, "ground_state": {"method": "r²SCAN", "program": "dft", "energy_above_hull_meV_per_atom": 0, "magnetic_order": "none"}, "notes_on_the_results": {"notes": ["Once relaxed, the slab seems to have an electric field inside, which tilts its levels from one face to the other. So its levels are unreliable, and aren't given as values.", "The slab has no gap, because its faces have states of their own or charge passes between them. Moments or a larger reconstruction could open a gap and lower the energy.", "The values leave out spin–orbit coupling, which takes the crystal's gap from 2.62 to 2.47 eV, and can move both band edges.", "Another cut of this face, which the learned potential puts about as low or lower, wasn't calculated to the end or failed a check."]}, "run_times": {"this_property": ["The learned potential PET-OMat, first guess at the structure, which DFT may not use (9 atoms): 10 s on 4 vCPUs (AMD EPYC).", "The learned potential PET-OMat, screening and relaxations of candidate slabs, 4 runs (at most 128 atoms): from 2.0 min (1 face) to 11 min (13 faces) on 16 vCPUs (AMD EPYC), summing to 18 min.", "r²SCAN relaxation in a fixed cell, 8 runs (cell with vacuum): from 22 s (27 atoms, 12 k-points, 7 steps) to 3.3 min (81 atoms, 20 k-points, 8 steps) on 16 vCPUs (AMD EPYC), summing to 11 min.", "r²SCAN single point, 17 runs: from 18 s (54 atoms, 6 k-points, cell with vacuum) to 2.9 min (81 atoms, 42 k-points, cell with vacuum) on 16 vCPUs (AMD EPYC), summing to 19 min.", "r²SCAN single point, 4 runs: from 14 s (9 atoms, 84 k-points) to 34 s (27 atoms, 16 k-points, cell with vacuum) on 4 vCPUs (AMD EPYC), summing to 90 s.", "r²SCAN single point with band energies, 2 runs (cell with vacuum): 78 s (72 atoms, 12 k-points, bands at 18 k-points) and 3.8 min (81 atoms, 42 k-points, bands at 14 k-points) on 16 vCPUs (AMD EPYC).", "r²SCAN single point with band energies, 2 runs (9 atoms, bands at 1 k-point): 8 s (4×4×4 k-mesh) and 9 s (81 k-points) on 4 vCPUs (AMD EPYC).", "HSE06 single point with band energies (9 atoms, 81 k-points, bands at 2 k-points): 20 s on 16 vCPUs (AMD EPYC).", "HSE06 single point, 3 runs (cell with vacuum): from 59 s (27 atoms, 16 k-points) to 4.9 min (54 atoms, 9 k-points) on 16 vCPUs (AMD EPYC), summing to 7.7 min.", "Together these used 16 vCPU-hours.", "These runs were for 5 cuts of its faces together."]}}